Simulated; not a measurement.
{"material": "amorphous SiO₂/largely crystalline HfO₂ with an oxide layer of 75% Gd and 25% Mg", "family": "dipole layers between amorphous silica and largely crystalline hafnia", "design": {"dopant": "Gd", "codopant": "Mg", "share": 25}, "added_cations_1e14_per_cm2": {"Gd": 5.44, "Mg": 1.81}, "method": "Learned potentials made this structure. NEP89 quenched the two films, and PET-MAD relaxed them, and then, with every mass set to 25 u, melted the middle of the stack at 5000 K, held it at 3200 K for 4.5 ps, cooled it to 1400 K in 9 ps and then to 100 K, and relaxed it. r²SCAN in VASP at 420 eV (PAW, Γ point, dipole correction) then relaxed it for up to 12 steps, towards 0.12 eV/Å. Atoms tagged 0 stayed where the potentials put them, and those tagged 2 moved as one body. A threshold shift is the vacuum step of a blank, which is the same stack with a layer of HfO₂, less this stack's. The learned potential is poor for open 4f shells, so it melted Y in place of Gd, and only the DFT relaxation tells the two apart. There Gd is trivalent, with its 4f electrons held in the core, so their levels are left out of the gap. Our DFT code has no PAW file of Eu, Gd or Yb with 4f in the core, so VASP calculated these cells. The undoped ones are our DFT code's.", "check_against_measurements": "This method missed its check: for six elements, differences between mean shifts were 0.32 V off, where 0.25 was allowed and predicting no change gives 0.44. That supports a large change's direction, and not its size. The other quantities are unchecked. Measured with Gd alone, in other stacks: about −0.35 V from a cap of unknown dose, though +0.11 V without the gate's silicon overlayer (Caraveo-Frescas et al., Applied Physics Letters, 2012).", "limits": "There is no silicon channel, gate metal or fixed charge, and the layer was put at the interface by hand. The potentials have no explicit long-range electrostatics. PET-MAD's energies favour large dipoles more than r²SCAN's do, so it probably exaggerates differences between layers. The slab's free faces can set its gap. The melt's height is fixed by an assumed volume for each oxide, which the added thickness mostly repeats.", "note": "This is one small glass. Its step scatters from glass to glass by 0.6 to 1.2 V, depending on the layer, so only the mean of many is a prediction. A state's shares are of its weight inside VASP's PAW spheres, and another division would give other shares.", "zero_of_the_shifts": "The blank only adds HfO₂ to HfO₂, which should shift nothing, yet its vacuum step lies 0.26 ± 0.05 V from that of the stack with no layer, for an unknown cause. So the zero of these shifts is unsure by about that much, and those from the blank were mostly more negative than the measured ones.", "threshold_shift_of_all_cells_V": {"mean": -0.456, "standard_error": 0.075, "cells": 126, "mean_from_the_stack_with_no_layer": -0.186}, "r2SCAN": {"vacuum_step_hafnia_less_silica_eV": 0.047, "slab_gap_eV": 3.893, "highest_filled_state_shares": {"O": 0.9, "Si": 0.0, "Hf": 0.09, "Mg": 0.0, "Gd": 0.01}, "lowest_empty_state_shares": {"O": 0.45, "Si": 0.35, "Hf": 0.03, "Mg": 0.01, "Gd": 0.17}, "threshold_shift_V": -1.464, "largest_force_left_eV_per_angstrom": 0.075, "dopants": {"Gd": {"effective_coordination_number": 5.13, "oxygen_bond_angstrom": 2.268, "share_of_its_oxygens_on_Si": 0.57, "share_of_its_oxygens_on_Hf": 0.43}, "Mg": {"effective_coordination_number": 4.61, "oxygen_bond_angstrom": 2.08, "share_of_its_oxygens_on_Si": 0.6, "share_of_its_oxygens_on_Hf": 0.5}}, "Si_O_Si_bridges": 42, "oxygens_on_one_Si": 12, "O_O_bonds": 0}, "structure_from_the_learned_potentials": {"cell_angstrom": [10.5, 10.5, 29.0], "elements": "O O O O O O Si O O O O O Si Si O O Si O O Si O O Si Si O O O Si O Si Si O O O O O Si O O O Si O O Si Si Si O Si Si Si Si Si O O Si Si O O O O O Si O O Si O O O O O O O Hf O Hf Hf O Hf Hf Hf O Hf O O O O O O O Hf Hf O Hf Hf O O O O Hf O O O Hf O O O O Hf O O O O O Hf O O O Hf Hf Hf O Hf O O O Hf Hf O O O O O O O O O O Hf Hf O O O Hf O Mg O O O O O Gd Mg Gd Gd O O Gd O Gd O Gd O O", "tags": "1101110100001111010000111111010101100110101000101111100111111001100000012111212122221221212121112122112121121112211121111222212211221222212111221111111111111111111", "positions_angstrom": [[8.605, 4.514, 10.729], [3.856, 9.459, 13.023], [5.738, 10.232, 6.285], [5.949, 8.015, 13.779], [1.897, 5.689, 11.661], [4.6, 1.868, 10.314], [6.43, 6.566, 7.513], [8.662, 2.309, 12.015], [1.25, 0.537, 7.398], [0.655, 1.933, 5.278], [3.642, 8.702, 6.723], [6.142, 5.999, 9.035], [3.429, 5.172, 11.883], [4.99, 6.558, 9.977], [10.061, 1.338, 9.08], [5.703, 2.341, 15.404], [0.728, 7.141, 7.914], [2.194, 1.816, 9.499], [9.621, 7.134, 5.368], [8.644, 1.46, 8.252], [10.139, 5.967, 7.672], [3.02, 0.403, 5.605], [4.686, 8.948, 14.274], [5.904, 1.212, 14.292], [6.996, 5.743, 13.193], [5.014, 1.575, 12.967], [10.288, 7.227, 12.125], [8.632, 1.997, 13.625], [0.461, 9.756, 5.172], [5.783, 6.676, 12.825], [0.999, 1.764, 8.435], [4.152, 5.263, 10.456], [2.16, 6.698, 7.262], [0.868, 7.177, 9.57], [3.565, 3.526, 12.17], [4.944, 6.432, 6.799], [1.363, 0.512, 5.782], [7.763, 2.331, 9.349], [5.484, 10.254, 14.928], [7.773, 0.113, 8.026], [3.552, 0.888, 9.59], [8.379, 9.39, 5.856], [6.335, 3.314, 11.438], [7.14, 9.61, 6.913], [4.124, 10.233, 6.663], [3.674, 7.267, 7.434], [1.731, 0.405, 12.409], [10.28, 2.947, 6.263], [1.147, 7.089, 11.16], [9.887, 6.379, 16.06], [2.69, 9.74, 11.94], [7.856, 3.119, 10.774], [8.998, 8.984, 13.975], [0.056, 8.493, 7.319], [9.87, 8.713, 5.866], [4.929, 2.59, 11.702], [2.056, 8.29, 11.643], [8.909, 7.488, 16.695], [0.206, 4.006, 13.553], [10.073, 1.471, 14.183], [7.437, 0.923, 13.875], [9.252, 5.818, 6.315], [8.962, 2.128, 6.801], [5.637, 7.262, 11.281], [10.165, 7.935, 13.668], [9.746, 4.379, 5.672], [3.961, 7.389, 9.029], [6.796, 8.162, 7.576], [7.65, 5.815, 6.721], [4.055, 0.388, 8.156], [0.745, 3.134, 7.578], [3.365, 10.099, 10.504], [5.153, 6.623, 22.297], [1.669, 4.164, 20.061], [5.126, 0.298, 18.576], [8.417, 5.695, 18.428], [5.152, 2.739, 23.771], [6.828, 8.208, 19.661], [3.402, 4.035, 23.401], [1.658, 0.215, 18.302], [1.653, 2.739, 23.773], [6.904, 9.286, 23.398], [10.403, 0.256, 22.012], [6.902, 2.785, 21.816], [8.719, 9.312, 19.569], [5.155, 7.991, 23.768], [5.152, 10.431, 23.823], [6.95, 4.271, 17.969], [3.401, 2.784, 21.816], [1.636, 5.5, 18.502], [3.403, 9.285, 23.398], [0.581, 8.943, 17.925], [6.9, 4.035, 23.4], [10.499, 2.887, 19.62], [5.104, 6.894, 20.107], [3.299, 4.286, 18.073], [3.403, 0.257, 22.009], [0.544, 3.807, 17.84], [8.651, 6.621, 22.298], [10.406, 8.035, 21.812], [3.287, 6.852, 18.099], [8.779, 4.118, 19.681], [10.403, 9.283, 23.4], [1.733, 1.624, 20.044], [3.404, 5.508, 22.011], [10.32, 6.379, 18.668], [5.118, 1.619, 20.165], [1.652, 6.621, 22.296], [8.612, 1.634, 20.127], [3.566, 1.669, 18.044], [5.129, 4.89, 16.307], [8.653, 7.99, 23.769], [8.652, 10.432, 23.828], [6.955, 3.012, 19.662], [2.087, 2.861, 15.076], [5.168, 4.14, 19.764], [10.404, 2.783, 21.818], [8.496, 0.369, 18.324], [10.496, 8.166, 19.672], [3.389, 2.988, 19.722], [0.981, 6.258, 16.387], [5.154, 1.372, 22.298], [3.404, 8.034, 21.814], [1.652, 5.181, 23.824], [5.152, 5.181, 23.825], [5.073, 5.534, 18.219], [1.652, 1.371, 22.3], [8.654, 2.74, 23.773], [8.83, 10.467, 16.391], [3.476, 9.57, 18.094], [8.649, 5.181, 23.827], [6.901, 5.507, 22.011], [1.746, 6.87, 20.156], [6.906, 8.036, 21.813], [1.652, 7.989, 23.767], [6.905, 0.259, 22.01], [1.654, 10.43, 23.826], [3.385, 8.223, 19.72], [10.402, 4.035, 23.402], [1.692, 9.42, 20.021], [10.346, 1.305, 18.25], [8.41, 6.867, 20.161], [8.655, 1.372, 22.301], [10.4, 5.507, 22.013], [10.454, 10.277, 15.164], [1.59, 0.068, 16.287], [4.288, 5.946, 13.017], [8.273, 3.332, 14.505], [6.697, 9.553, 17.913], [0.948, 8.554, 14.402], [2.126, 8.317, 16.331], [6.882, 3.993, 15.887], [0.002, 3.304, 15.709], [7.567, 8.912, 15.711], [5.163, 9.434, 20.025], [6.819, 1.576, 18.212], [3.794, 3.116, 16.273], [6.711, 6.845, 18.128], [9.014, 5.056, 12.767], [9.074, 4.999, 16.44], [1.536, 2.433, 13.064], [4.009, 8.166, 15.439], [9.742, 6.52, 14.421]]}, "structure_after_r2SCAN": {"cell_angstrom": [10.5, 10.5, 29.0], "elements": "O O O O O O Si O O O O O Si Si O O Si O O Si O O Si Si O O O Si O Si Si O O O O O Si O O O Si O O Si Si Si O Si Si Si Si Si O O Si Si O O O O O Si O O Si O O O O O O O Hf O Hf Hf O Hf Hf Hf O Hf O O O O O O O Hf Hf O Hf Hf O O O O Hf O O O Hf O O O O Hf O O O O O Hf O O O Hf Hf Hf O Hf O O O Hf Hf O O O O O O O O O O Hf Hf O O O Hf O Mg O O O O O Gd Mg Gd Gd O O Gd O Gd O Gd O O", "tags": "1101110100001111010000111111010101100110101000101111100111111001100000012111212122221221212121112122112121121112211121111222212211221222212111221111111111111111111", "positions_angstrom": [[8.432, 4.559, 10.641], [3.66, 9.55, 12.985], [5.738, 10.232, 6.285], [5.726, 8.04, 13.716], [1.735, 5.585, 11.543], [4.57, 1.769, 10.314], [6.43, 6.566, 7.513], [8.532, 2.297, 11.877], [1.25, 0.537, 7.398], [0.655, 1.933, 5.278], [3.642, 8.702, 6.723], [6.142, 5.999, 9.035], [3.279, 5.137, 11.785], [4.963, 6.52, 9.969], [10.054, 1.348, 9.079], [5.611, 2.352, 15.325], [0.728, 7.141, 7.914], [2.185, 1.82, 9.496], [9.621, 7.134, 5.368], [8.644, 1.46, 8.252], [10.139, 5.967, 7.672], [3.02, 0.403, 5.605], [4.48, 8.997, 14.22], [5.769, 1.214, 14.226], [6.702, 5.659, 13.384], [4.843, 1.606, 12.941], [10.152, 7.202, 12.032], [8.458, 1.936, 13.476], [0.461, 9.756, 5.172], [5.574, 6.64, 12.867], [0.999, 1.764, 8.435], [4.07, 5.244, 10.39], [2.16, 6.698, 7.262], [0.828, 7.201, 9.544], [3.443, 3.504, 12.059], [4.944, 6.432, 6.799], [1.363, 0.512, 5.782], [7.7, 2.348, 9.26], [5.29, 10.287, 14.875], [7.773, 0.113, 8.026], [3.502, 0.83, 9.587], [8.379, 9.39, 5.856], [6.214, 3.333, 11.373], [7.14, 9.61, 6.913], [4.124, 10.233, 6.663], [3.674, 7.267, 7.434], [1.449, 0.302, 12.22], [10.28, 2.947, 6.263], [1.034, 7.034, 11.136], [9.623, 6.299, 15.963], [2.502, 9.68, 11.868], [7.727, 3.143, 10.675], [8.769, 8.93, 13.841], [0.056, 8.493, 7.319], [9.87, 8.713, 5.866], [4.821, 2.586, 11.661], [2.023, 8.156, 11.655], [8.67, 7.433, 16.578], [-0.0, 3.962, 13.433], [9.886, 1.393, 14.038], [7.253, 0.873, 13.696], [9.252, 5.818, 6.315], [8.962, 2.128, 6.801], [5.597, 7.171, 11.299], [9.958, 7.901, 13.563], [9.746, 4.379, 5.672], [3.961, 7.389, 9.029], [6.796, 8.162, 7.576], [7.65, 5.815, 6.721], [4.055, 0.388, 8.156], [0.745, 3.134, 7.578], [3.216, 10.019, 10.437], [4.841, 6.485, 22.126], [1.368, 4.03, 19.919], [4.824, 0.164, 18.45], [8.123, 5.543, 18.319], [4.84, 2.601, 23.6], [6.531, 8.076, 19.51], [3.09, 3.897, 23.23], [1.342, 0.099, 18.198], [1.341, 2.601, 23.602], [6.592, 9.148, 23.227], [10.091, 0.118, 21.841], [6.59, 2.647, 21.645], [8.424, 9.176, 19.419], [4.843, 7.853, 23.598], [4.84, 10.293, 23.652], [6.651, 4.156, 17.839], [3.089, 2.646, 21.645], [1.34, 5.375, 18.386], [3.091, 9.147, 23.227], [0.278, 8.834, 17.79], [6.588, 3.897, 23.23], [10.189, 2.759, 19.492], [4.8, 6.757, 19.941], [2.995, 4.179, 17.93], [3.091, 0.119, 21.838], [0.21, 3.705, 17.737], [8.339, 6.483, 22.128], [10.094, 7.898, 21.641], [2.985, 6.742, 17.971], [8.468, 3.972, 19.549], [10.091, 9.145, 23.229], [1.432, 1.497, 19.886], [3.092, 5.37, 21.841], [10.018, 6.251, 18.502], [4.807, 1.482, 20.017], [1.34, 6.483, 22.125], [8.295, 1.499, 19.974], [3.295, 1.554, 17.911], [4.848, 4.868, 16.171], [8.341, 7.852, 23.599], [8.34, 10.294, 23.657], [6.638, 2.878, 19.509], [1.871, 2.764, 14.921], [4.859, 3.994, 19.592], [10.092, 2.645, 21.648], [8.192, 0.255, 18.21], [10.184, 8.034, 19.52], [3.085, 2.862, 19.571], [0.715, 6.104, 16.265], [4.842, 1.234, 22.127], [3.092, 7.896, 21.643], [1.34, 5.043, 23.653], [4.84, 5.043, 23.654], [4.775, 5.433, 18.095], [1.34, 1.233, 22.129], [8.342, 2.602, 23.602], [8.541, 10.424, 16.264], [3.155, 9.465, 17.996], [8.337, 5.043, 23.656], [6.589, 5.369, 21.84], [1.431, 6.74, 20.0], [6.594, 7.898, 21.642], [1.34, 7.852, 23.596], [6.593, 0.121, 21.84], [1.342, 10.292, 23.655], [3.077, 8.102, 19.582], [10.09, 3.897, 23.232], [1.371, 9.284, 19.888], [10.037, 1.189, 18.136], [8.114, 6.734, 20.004], [8.343, 1.234, 22.131], [10.088, 5.369, 21.842], [10.196, 10.212, 15.079], [1.314, 0.005, 16.196], [4.052, 5.961, 12.944], [8.08, 3.269, 14.346], [6.416, 9.432, 17.8], [0.737, 8.515, 14.296], [1.888, 8.203, 16.236], [6.657, 4.072, 15.702], [-0.218, 3.208, 15.604], [7.294, 8.807, 15.611], [4.865, 9.285, 19.872], [6.508, 1.441, 18.085], [3.598, 2.999, 16.142], [6.438, 6.717, 17.986], [8.756, 5.002, 12.75], [8.754, 4.935, 16.287], [1.331, 2.384, 12.895], [3.831, 8.199, 15.386], [9.528, 6.492, 14.321]]}, "run_times": ["melt and quench of 2 cells with the learned potential PET-MAD, 64 runs (163 atoms): 2,871 to 4,697 s each on 4 vCPUs (AMD EPYC).", "r²SCAN relaxation in VASP, 126 runs (163 atoms): 988 to 4,144 s each on 16 vCPUs (AMD EPYC, Intel Xeon).", "HSE06 single point in VASP, 4 runs (163 atoms): 1,244 to 1,640 s each on 16 vCPUs (AMD EPYC, Intel Xeon)."]}